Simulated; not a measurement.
{"formula": "Ba2CdNpS5", "space_group": "Cmc2_1", "property": "electric field gradients and quadrupole couplings", "method": {"name": "r²SCAN+rVV10", "program": "dft", "known_error": "In our tests on 74 crystals, none a known magnet or with a U, 83 quadrupole couplings lay typically 10% from the measured ones, but small ones can be far off, and in four salts with nearly degenerate d orbitals Fe's Mössbauer splittings were mostly 1.6 to 3 times too large."}, "notes": ["The gradients are for atoms at rest. Vzz is the tensor's principal value of largest size. A coupling is the size of eQVzz/h, for the isotope's tabulated quadrupole moment Q (Stone, IAEA, INDC(NDS)-0833, 2021). A site's number counts its element's sites in the structure's order.", "Spin–orbit coupling is left out, which can move the gradients at and beside Np. In our tests it moved some heavy elements' by next to nothing, and Bi's in Bi₂Se₃ by over half.", "The gradients are those of the magnetic state, whose order, uneven filling of the orbitals or slight distortion can give a site a gradient or an asymmetry that the structure's symmetry forbids. Where it makes a site's atoms differ, the largest is given. An NQR line leaves out the hyperfine field of that order, which would split it.", "The remaining notes are on the crystal's structure and ground state.", "A partly filled 5f shell has several states in r²SCAN, and a calculation can end in one that is up to 0.1 eV per atom above the lowest, with another gap and another ranking of the magnetic orders.", "The ground state's moments on neptunium are the spins alone, without the orbital moments that spin–orbit coupling brings. The real moments on neptunium, and their order, may be quite different, or they may vanish.", "r²SCAN puts the filled 5f levels of neptunium too high and the empty ones too low, so the real gap may be much wider than r²SCAN's.", "With spin–orbit coupling a gap in r²SCAN+rVV10 is usually too narrow, so it needn't be nearer the real one than the gap without.", "r²SCAN+rVV10 can choose the wrong magnetic order, or give one to a crystal that really has none."], "caution": "Some of these results are doubtful; see the notes after them.", "structure": {"cell": {"a": 4.178, "b": 17.809, "c": 12.864}, "sites": [["Ba", "4a", 0, 0.109, 0], ["Ba", "4a", 0, 0.1285, 0.376], ["Cd", "4a", 0, 0.457, 0.2366], ["Np", "4a", 0, 0.2076, 0.6721], ["S", "4a", 0, 0.0579, 0.6299], ["S", "4a", 0, 0.2862, 0.035], ["S", "4a", 0, 0.3076, 0.3117], ["S", "4a", 0, 0.3549, 0.6844], ["S", "4a", 0, 0.4955, 0.9144]], "relaxed_in": "r²SCAN+rVV10", "starting_structure": "a calculated one from the Alexandria database"}, "values": {"sites": {"Ba1": {"Vzz_1e21_V_per_m2": -9.49, "asymmetry": 0.7, "isotope": "137Ba", "quadrupole_coupling_size_MHz": 54.1, "highest_NQR_line_MHz": 29.2}, "Ba2": {"Vzz_1e21_V_per_m2": 5.92, "asymmetry": 0.39, "isotope": "137Ba", "quadrupole_coupling_size_MHz": 33.8, "highest_NQR_line_MHz": 17.3}, "Cd": {"Vzz_1e21_V_per_m2": 16.2, "asymmetry": 0.5}, "Np": {"Vzz_1e21_V_per_m2": null}, "S1": {"Vzz_1e21_V_per_m2": 4.23, "asymmetry": 0.97, "Vzz_axis": "along a", "isotope": "33S", "quadrupole_coupling_size_MHz": 7.1, "highest_NQR_line_MHz": 4.07}, "S2": {"Vzz_1e21_V_per_m2": 1.9, "asymmetry": 0.96, "Vzz_axis": "along a", "isotope": "33S", "quadrupole_coupling_size_MHz": 3.19, "highest_NQR_line_MHz": 1.82}, "S3": {"Vzz_1e21_V_per_m2": -1.38, "asymmetry": 0.69, "Vzz_axis": "at 50° to its shortest bond (to Np)", "isotope": "33S", "quadrupole_coupling_size_MHz": 2.32, "highest_NQR_line_MHz": 1.25}, "S4": {"Vzz_1e21_V_per_m2": -0.96, "asymmetry": 0.6, "Vzz_axis": "along a", "isotope": "33S", "quadrupole_coupling_size_MHz": 1.61, "highest_NQR_line_MHz": 0.852}, "S5": {"Vzz_1e21_V_per_m2": 8.33, "asymmetry": 0.1, "Vzz_axis": "towards a neighbouring Cd", "isotope": "33S", "quadrupole_coupling_size_MHz": 14.0, "highest_NQR_line_MHz": 7.0}}}, "ground_state": {"method": "r²SCAN+rVV10", "program": "dft", "energy_above_hull_meV_per_atom": 0, "magnetic_order": "ferromagnetic", "kind_of_order_is_decided_in_this_method": false}, "notes_on_the_results": {"notes": ["In 10²¹ V/m², Vzz comes out as +17.0 (asymmetry 0.16) at Np. That isn't given as a value, since the f shell may be partly filled, and this calculation can't be relied on for which of its orbitals are filled.", "By Löwdin's projections, S1's p orbital along the axis of Vzz holds 1.61 electrons, and the two across it 1.62 each on average; S2's p orbital along the axis of Vzz holds 1.50 electrons, and the two across it 1.57 each on average; S5's p orbital along the axis of Vzz holds 1.57 electrons, and the two across it 1.66 each on average. These counts move charge from anions to cations, so they compare only between sites with like neighbours, and to about 0.03 electron. In our tests an imbalance of under 0.2 electron followed the gradient poorly.", "Where the asymmetry is near 1, Vzz's sign and axis say little.", "The remaining notes are on the crystal's structure and ground state.", "The magnetic order is undecided, since the lowest states are too close to rank with confidence.", "The gap depends on the order: in r²SCAN+rVV10 and on the same k-points, another state, with opposed spins and no net moment, has a gap that is 0.08 eV wider."]}, "run_times": {"this_property": ["r²SCAN+rVV10 single point with electric field gradients (18 atoms, 160 k-points, spin-polarised): 6.6 min on 16 vCPUs (Intel Xeon).", "r²SCAN+rVV10 single point (18 atoms, 160 k-points, spin-polarised): 5.4 min on 16 vCPUs (Intel Xeon).", "Together these used 3.2 vCPU-hours."]}}